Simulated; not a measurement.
{"material": "amorphous Hf₄₂Ti₃₁Al₁₅Zr₁₂ oxide", "nominal_atomic_percent": {"Al": 5.13, "Hf": 14.36, "O": 65.81, "Ti": 10.6, "Zr": 4.1}, "how_its_cells_were_made": "The learned potential PET-MAD-S 1.6 cooled 6 melts of about 100 atoms (starting temperature 3900 to 4400 K) at 85 to 97 K/ps, with its pressure corrected to DFT's, to 45% of their starting temperature, and then to 300 K in a few ps. VASP, in r²SCAN+rVV10 without spin, then relaxed each glass's atoms and volume at 0 K. Springs kept the hot anions from pairing. So fast a quench leaves more disorder than a real glass has, and the composition may really crystallise or unmix.", "cell": "Number 4 of 6. One cell's values scatter about the glass's.", "atoms_in_the_cell": {"Al": 4, "Hf": 15, "O": 66, "Ti": 11, "Zr": 4}, "structure": {"method": "A learned potential's quench, last relaxed in r²SCAN+rVV10 by our DFT code.", "cubic_cell_side_angstrom": 10.745, "positions_angstrom": {"Al": [[0.71, 1.24, 5.1], [3.98, 0.68, 2.02], [6.98, 1.74, 5.94], [5.77, 4.09, 6.86]], "Hf": [[9.63, 4.87, 1.85], [3.56, 5.57, 8.08], [10.49, 6.01, 7.64], [2.44, 8.35, 2.46], [4.17, 7.57, 10.61], [1.12, 10.23, 0.08], [10.41, 4.13, 4.95], [3.57, 3.0, 4.99], [9.2, 2.15, 0.05], [4.69, 8.37, 6.82], [7.93, 6.92, 6.49], [3.51, 10.38, 4.71], [6.81, 4.58, 4.01], [9.41, 8.19, 9.69], [8.68, 1.18, 3.04]], "O": [[10.19, 8.9, 0.68], [5.85, 3.08, 5.22], [9.62, 5.91, 5.78], [5.38, 9.48, 5.13], [9.06, 1.86, 8.81], [4.27, 7.47, 8.62], [6.19, 6.18, 2.99], [7.81, 5.21, 1.12], [0.43, 3.99, 3.02], [9.16, 9.93, 3.41], [5.62, 0.73, 1.48], [1.84, 3.26, 9.55], [3.56, 4.44, 3.56], [10.14, 1.88, 4.2], [8.45, 2.77, 5.95], [3.04, 9.56, 6.75], [0.3, 9.34, 9.09], [8.09, 9.71, 9.56], [1.59, 5.47, 8.15], [6.89, 8.94, 2.31], [3.69, 1.43, 3.6], [4.8, 3.35, 0.1], [3.19, 5.75, 10.13], [7.41, 3.35, 10.11], [8.35, 5.59, 8.2], [9.06, 7.07, 2.32], [0.01, 0.81, 6.73], [3.35, 6.58, 1.97], [3.84, 1.2, 6.15], [7.52, 0.28, 6.87], [3.97, 4.09, 6.69], [8.91, 2.85, 1.96], [8.77, 4.59, 3.78], [5.04, 10.07, 8.08], [2.11, 0.14, 8.7], [6.64, 8.25, 7.43], [0.1, 1.13, 0.18], [9.35, 7.86, 7.64], [3.51, 6.73, 6.36], [0.76, 5.9, 1.45], [6.46, 0.76, 9.68], [10.21, 3.99, 0.08], [5.58, 4.87, 8.54], [0.93, 7.74, 6.67], [3.78, 9.83, 2.71], [7.17, 0.77, 4.3], [6.55, 5.46, 5.94], [1.51, 10.47, 4.99], [1.6, 2.75, 5.23], [7.76, 8.11, 4.88], [5.92, 3.57, 2.59], [1.4, 5.44, 4.76], [1.03, 9.82, 2.15], [7.81, 7.28, 10.55], [2.59, 8.7, 0.37], [2.81, 0.95, 0.72], [5.54, 9.02, 0.01], [0.78, 7.71, 3.55], [8.29, 0.53, 1.12], [6.3, 2.52, 7.57], [4.08, 1.91, 9.02], [10.52, 6.44, 9.65], [3.08, 8.27, 4.43], [2.58, 3.96, 1.25], [5.62, 6.21, 0.43], [10.55, 3.87, 7.07]], "Ti": [[7.04, 9.48, 4.07], [6.94, 10.07, 8.23], [10.21, 8.69, 2.56], [3.69, 0.55, 7.89], [6.64, 10.38, 0.57], [3.07, 2.58, 10.59], [7.3, 7.02, 1.67], [1.89, 5.0, 2.72], [1.91, 7.12, 5.28], [9.65, 2.27, 7.26], [5.95, 2.47, 9.41]], "Zr": [[1.02, 9.8, 7.29], [4.69, 4.77, 1.67], [1.23, 5.06, 10.31], [7.2, 5.37, 9.83]]}}, "density": {"method": "The volume that VASP's r²SCAN+rVV10 gave after the learned potential's quench.", "known_error": "It was 4% from the measured density (root mean square) in 45 oxide glasses and dense films.", "g_per_cm3": 6.33}, "thermal_conductivity": {"method": "Calculated by the harmonic theory of Allen and Feldman, in r²SCAN+rVV10 without spin, by our plane-wave PAW DFT code. That relaxed the cell's atoms again at its volume, to 0.003 eV/Å, and found its force constants by perturbation theory, at 500 eV and Γ. They were interpolated to 4×4×4 wavevectors, with the long-ranged forces of the Born charges. A mode's diffusivity sums its couplings to the others by the heat flux, and we gave that sum's delta function a Gaussian's standard deviation of 1.2 meV, which is four spacings of the lower half of the modes. The modes have Bose–Einstein statistics, and the structure is frozen at every temperature. Anharmonicity, the long free paths of sound waves, any electrons' heat and a film's interfaces are left out.", "known_error": "It usually reads low, and it failed its check on films. For about 55 bulk oxide glasses at room temperature, it gave a median 0.8 of the measured value, and 0.65 to 1.1 for eight in ten. About a quarter of those were measured as diffusivities, which we multiplied by our own heat capacities. For 19 oxide and nitride films the median was 0.8 too, but that range was 0.5 to 1.6, and it predicted the changes between one laboratory's films no better than assuming none. In–Zn and In–Ga–Zn oxides read 0.45 to 0.75, and no oxide of Hf or Zr could be checked. Other temperatures are nearly unchecked, and the cold values can be much lower still, as Si₃N₄'s was at 100 K.", "at_300_k_w_per_m_k": 0.851, "along_x_y_and_z_at_300_k_w_per_m_k": [0.879, 0.822, 0.853], "by_temperature_w_per_m_k": {"100 K": 0.393, "150 K": 0.56, "200 K": 0.688, "250 K": 0.782, "300 K": 0.851, "400 K": 0.939, "500 K": 0.99, "600 K": 1.02}}, "dielectric_response": {"method": "Perturbation theory in r²SCAN+rVV10 by our DFT code, on a shifted 2×2×2 mesh, with the ions' part from the harmonic modes at Γ. One soft mode can dominate that part in a cell.", "known_error": "These weren't themselves checked against measurements. In 356 oxide cells both constants were a median 2% above those of a method in VASP, whose static constant erred by about 25% against measured oxides. That one was 1.6 to 1.8 times too high for five of nine films with much La or Zr, and only 0.4 to 0.6 of the four highest measured constants, those of Nb₂O₅, SrTa₂O₆, LaLuO₃ and a bismuth borate.", "electronic_dielectric_constant": 4.4, "static_dielectric_constant": 20.4, "mean_born_charges_e": {"Al": 3.05, "Hf": 5.16, "O": -2.45, "Ti": 4.71, "Zr": 5.07}}, "run_times": ["r²SCAN+rVV10 relaxation, perturbation theory with a field and Allen–Feldman sums in our DFT code (100 atoms): 772 s on 16 vCPUs (AMD EPYC)."]}